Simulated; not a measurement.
{"formula": "CdGaPS", "space_group": "R3m", "property": "quasiparticle band gap", "method": {"name": "G₀W₀ from r²SCAN, without phonons or spin–orbit coupling, but for the values that name the coupling", "program": "dft", "known_error": "In our tests on 44 semiconductors without heavy atoms, none an oxide, G₀W₀ from r²SCAN missed the measured band gap by 0.15 eV on average, and was more often too wide."}, "notes": ["For the gap with spin–orbit coupling, each band edge is moved as the coupling moves it in r²SCAN.", "The DFT code gives the quasiparticle levels, and our own scripts extrapolate them in plane waves and k-points and interpolate them onto a denser mesh of k-points."], "values": {"band_gap_eV": 2.29, "gap_type": "direct", "valence_top_at": "Γ", "conduction_bottom_at": "Γ", "least_direct_gap_eV": 2.29, "numerical_error_eV": 0.06, "quasiparticle_weight_at_valence_top": 0.77, "quasiparticle_weight_at_conduction_bottom": 0.8, "gap_between_the_same_states_in_r²SCAN_eV": 1.68, "gap_between_the_same_states_with_bare_exchange_eV": 7.4, "band_gap_with_spin_orbit_eV": 2.26, "least_direct_gap_with_spin_orbit_eV": 2.26}, "structure": {"cell": {"a": 3.949, "c": 19.997}, "sites": [["Cd", "3a", 0, 0, 0], ["Ga", "3a", 0, 0, 0.4949], ["P", "3a", 0, 0, 0.1261], ["S", "3a", 0, 0, 0.6112]], "relaxed_in": "r²SCAN", "starting_structure": "a calculated one, made by putting other elements into a structure from the Materials Project or the Crystallography Open Database and relaxing it with the learned potential PET-OMat"}, "ground_state": {"method": "r²SCAN", "program": "dft", "energy_above_hull_meV_per_atom": 39, "band_gap_eV": 1.68, "magnetic_order": "none"}, "notes_on_the_results": {"notes": ["On 128 k-points, with the screening and the empty bands cut off at 100 eV, G₀W₀'s gap is an unconverged 2.24 eV. Extrapolating the mesh, from 32 and 128 points, changes that by +0.02 eV. Extrapolating the basis, by runs with harder PAW files and cutoffs of up to 400 eV on a coarser mesh, and by a remainder that is fitted to higher cutoffs in small cells, changes it by +0.02 eV. The numerical error is about ±0.06 eV, mostly from the basis."]}, "run_times": {"this_property": ["G₀W₀@r²SCAN quasiparticle energies with their ground state, 6 runs (4 atoms): from 6 s (4 k-points, 226 bands, 100 eV screening cutoff) to 39 s (128 k-points, 226 bands, 100 eV screening cutoff) on 4 vCPUs (Intel Xeon), summing to 1.9 min.", "r²SCAN single point with band energies (4 atoms, 108 k-points, bands at 16 k-points): 5 s on 4 vCPUs (Intel Xeon).", "r²SCAN+SOC single point with band energies (4 atoms, 108 k-points, with a search for the band edges over many further k-points): 3 s on 16 vCPUs (AMD EPYC).", "Together these used 8.9 vCPU-minutes."]}}